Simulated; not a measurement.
{"formula": "C17H18FeO", "space_group": "P1", "property": "orbital make-up of the electronic states", "method": {"name": "r²SCAN+rVV10, with Löwdin's projections of the states", "program": "our DFT code", "known_error": "In our tests on 61 crystals, our DFT code and VASP agreed within 0.05 eV on a centre and 1 point on a share nine times in ten, but another choice of orbitals often changes a share by 10 to 60% of itself, and typically moves a centre by 0.1 eV, or by 0.3 for an early metal's d and 0.7 for a metal's p."}, "notes": ["Our DFT code projects the states on free atoms' orbitals, made orthogonal by Löwdin's method, and our own script averages over energy, so counts and shares are approximate.", "A shell's centre is the mean energy of the middle 80% of its filled states, over all its element's atoms, and its marks are the means around their 10% and 90% points. Its count includes its share of the bonds, so a formally empty shell has one too.", "What a shell has below the lowest energy that is counted, as in the 2s bands of N, O and F, is left out, so its count can be short.", "Energies are from the valence-band top, and states are counted down to −12 eV. A shell may have gaps between its marks, so its centre is a mean and needn't be a level. Weight in a distant band can pull a mark far out, and the centre too.", "The shares of the highest filled and the lowest empty state are means over any states that are degenerate with them. Those within 0.3 eV can differ, since a flatter band nearby can outweigh that state.", "The rest of the states lies in shells that aren't named, such as most elements' outer s, or in no orbital, as between the atoms. Most metals' empty p shells aren't projected on, so their neighbours' counts and shares take in part of that weight."], "caution": "The crystal's structure or ground state is in some doubt; see the notes after the results.", "values": {"filled_shells": {"Fe 3d": {"electrons_per_atom": 6.7, "centre_eV": -0.61, "lower_mark_eV": -3.6, "upper_mark_eV": 0.0}, "H 1s": {"electrons_per_atom": 0.7, "centre_eV": -6.55, "lower_mark_eV": -9.8, "upper_mark_eV": -3.8}, "C 2p": {"electrons_per_atom": 2.8, "centre_eV": -5.43, "lower_mark_eV": -9.3, "upper_mark_eV": -2.0}, "O 2p": {"electrons_per_atom": 4.6, "centre_eV": -4.38, "lower_mark_eV": -7.7, "upper_mark_eV": -1.4}}, "shares_within_0.3_eV_of_the_valence_band_top_percent": {"Fe 3d": 81, "C 2p": 18, "the rest": 1}, "shares_within_0.3_eV_of_the_conduction_band_bottom_percent": {"C 2p": 65, "O 2p": 20, "H 1s": 10, "Fe 3d": 1, "the rest": 4}, "shares_of_the_highest_filled_state_percent": {"Fe 3d": 82, "C 2p": 16, "the rest": 1}, "shares_of_the_lowest_empty_state_percent": {"C 2p": 65, "O 2p": 19, "H 1s": 10, "Fe 3d": 2, "the rest": 4}}, "structure": {"cell": {"a": 7.757, "b": 9.393, "c": 9.697, "alpha": 101.48, "beta": 102.01, "gamma": 107.66}, "sites": [["Fe", "1a", -0.0045, 0.0024, -0.0025], ["Fe", "1a", 0.4604, 0.4028, 0.7439], ["H", "1a", 0.0822, 0.0851, 0.303], ["H", "1a", 0.0676, 0.6112, 0.7175], ["H", "1a", 0.0872, 0.5637, 0.1169], ["H", "1a", 0.0848, 0.2924, 0.7516], ["H", "1a", 0.1301, 0.4093, 0.46], ["H", "1a", 0.1162, 0.8263, 0.2241], ["H", "1a", 0.1531, 0.0624, 0.7685], ["H", "1a", 0.1847, 0.3149, 0.1731], ["H", "1a", 0.2674, 0.6265, 0.0334], ["H", "1a", 0.2741, 0.1035, 0.543], ["H", "1a", 0.3242, 0.8338, 0.7055], ["H", "1a", 0.3589, 0.2955, 0.9755], ["H", "1a", 0.381, 0.074, 0.0249], ["H", "1a", 0.3798, 0.7075, 0.5726], ["H", "1a", 0.3715, 0.356, 0.4363], ["H", "1a", 0.4119, 0.0319, 0.3306], ["H", "1a", 0.5009, 0.9738, 0.1852], ["H", "1a", 0.5596, 0.1476, 0.7754], ["H", "1a", 0.5624, 0.7256, 0.853], ["H", "1a", 0.5436, 0.3635, 0.2392], ["H", "1a", 0.6558, 0.5626, 0.0371], ["H", "1a", 0.6224, -0.0126, 0.9107], ["H", "1a", 0.6858, 0.7758, 0.4731], ["H", "1a", 0.682, 0.3319, 0.1222], ["H", "1a", 0.7156, 0.549, 0.6029], ["H", "1a", 0.7168, 0.2788, 0.2876], ["H", "1a", 0.7434, 0.1188, 0.4775], ["H", "1a", 0.7357, 0.8852, 0.1427], ["H", "1a", 0.8064, 0.0563, 0.6352], ["H", "1a", 0.8361, 0.4225, 0.8129], ["H", "1a", 0.803, 0.6201, 0.2727], ["H", "1a", 0.8269, 0.8192, 0.7069], ["H", "1a", 0.8568, 0.6786, 0.9218], ["H", "1a", 0.9286, 0.0426, 0.503], ["H", "1a", 0.9037, 0.2512, 0.9284], ["H", "1a", 0.9262, 0.3693, 0.522], ["C", "1a", 0.043, 0.4624, 0.5115], ["C", "1a", 0.0528, 0.2166, 0.1356], ["C", "1a", 0.1125, 0.7262, 0.4935], ["C", "1a", 0.1206, 0.9824, 0.8335], ["C", "1a", 0.1464, 0.8612, 0.0199], ["C", "1a", 0.1655, 0.5804, 0.6606], ["C", "1a", 0.2137, 0.821, 0.1582], ["C", "1a", 0.2204, 0.385, 0.8038], ["C", "1a", 0.2209, 0.6559, 0.1311], ["C", "1a", 0.2422, 0.9871, 0.9686], ["C", "1a", 0.2665, 0.7249, 0.6178], ["C", "1a", 0.2849, 0.5263, 0.7635], ["C", "1a", 0.3659, 0.3864, 0.922], ["C", "1a", 0.3732, 0.6648, 0.2616], ["C", "1a", 0.4041, 0.2036, 0.5844], ["C", "1a", 0.4142, 0.9302, 0.2544], ["C", "1a", 0.4553, 0.3351, 0.5284], ["C", "1a", 0.4725, 0.6143, 0.8571], ["C", "1a", 0.4946, 0.8305, 0.3307], ["C", "1a", 0.5223, 0.5281, 0.9547], ["C", "1a", 0.5572, 0.2255, 0.7073], ["C", "1a", 0.6392, 0.4385, 0.617], ["C", "1a", 0.6535, 0.8712, 0.4398], ["C", "1a", 0.6851, 0.3657, 0.2379], ["C", "1a", 0.7029, 0.3706, 0.7275], ["C", "1a", 0.7544, 0.0444, -0.003], ["C", "1a", 0.7889, 0.0314, 0.5167], ["C", "1a", 0.8132, 0.9906, 0.1202], ["C", "1a", 0.8256, 0.5247, 0.3125], ["C", "1a", 0.9029, 0.1838, 0.0065], ["C", "1a", 0.9493, 0.8528, 0.8001], ["C", "1a", 0.9652, 0.7785, 0.9146], ["C", "1a", 0.9788, 0.5633, 0.4262], ["C", "1a", 0.9973, 0.0971, 0.2055], ["O", "1a", 0.0991, 0.8406, 0.4575], ["O", "1a", 0.3938, 0.555, 0.3034]], "relaxed_in": "r²SCAN+rVV10", "starting_structure": "a measured one from the Crystallography Open Database"}, "ground_state": {"method": "r²SCAN+rVV10", "program": "our DFT code", "energy_above_hull_meV_per_atom": 182, "magnetic_order": "none"}, "notes_on_the_results": {"notes": ["The remaining notes are on the crystal's structure and ground state.", "Its volume ends 5% smaller than in the measured structure from which it began. The calculation leaves out thermal and zero-point expansion.", "In our tests on crystals of molecules, so narrow a gap in r²SCAN+rVV10 was typically 40 to 50% narrower than HSE06's."]}, "run_times": {"this_property": ["Our DFT code, r²SCAN+rVV10 single point with density of states (74 atoms, 36 k-points, 336-point k-mesh for the density of states): 9.7 min on 16 vCPUs (Intel Xeon)."]}}